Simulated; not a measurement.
{"formula": "Mn3IrN", "space_group": "Pm-3m", "property": "surface energy and work function", "of": {"face": "(1 0 0)", "terminations": ["MnIr, with Mn2N at 1.88 Å beneath it as cut", "Mn2N, with MnIr at 1.88 Å beneath it as cut"]}, "method": {"name": "r²SCAN on a slab", "program": "dft", "known_error": "In our r²SCAN tests on four faces of Fe and Ni, work functions were 0.25 to 1.0 eV too low, and Fe's mean surface energy matched measurement; other magnets' are untested."}, "notes": ["The slab was started in the crystal's magnetic order, and no other was tried at the face.", "The surface stress is rough: in our test on one face of a metal, it went from 0.8 to 1.9 N/m with the mesh and the thickness.", "The moments are sizes, for each element's outermost atoms, however deep those lie. Each is within a sphere whose radius is about 0.4 of its atom's shortest bond, so a change in that bond at the face changes the value by that alone.", "The cut breaks 25.6 Mn–Ir (2.84 Å), 25.6 Mn–Mn (2.82 Å) and 6.4 Mn–N (1.94 Å) bonds per nm², for the two new faces together.", "The slab's two sides differ, so its energy and stress are their means, and any pair of numbers is in the order of the terminations.", "The slab is bare and stoichiometric. A learned potential (PET-OMat) chose its cut and starting positions, from which r²SCAN relaxed it, with its middle held. A reconstruction may have been missed, and no other thickness was tried.", "The values leave out spin–orbit coupling.", "The remaining notes are on the crystal's structure and ground state.", "r²SCAN can give a metal moments that are too large, or that the real one lacks, and can choose the wrong order.", "r²SCAN's large moments on Mn made several metals' volumes over 5% too large in our tests."], "caution": "The crystal's structure or ground state is in some doubt; see the notes after the results.", "values": {"mean_surface_energy_J_per_m2": 1.72, "work_function_eV": [4.63, 3.5], "mean_tensile_surface_stress_averaged_over_directions_N_per_m": 1.8, "outer_atoms_move_out_from_slab_middle_A": [{"Mn": 0.23, "Ir": -0.05}, {"Mn": -0.09, "N": 0.06}], "moment_within_spheres_of_topmost_atoms_μB": [{"Mn": 3.97}, {"Mn": 3.36}], "their_moment_within_spheres_in_the_crystal_μB": [{"Mn": 2.91}, {"Mn": 3.18}]}, "structure": {"cell": {"a": 3.93}, "sites": [["Mn", "3c", 0, 0.5, 0.5], ["Ir", "1a", 0, 0, 0], ["N", "1b", 0.5, 0.5, 0.5]], "relaxed_in": "r²SCAN", "starting_structure": "a measured one from the Crystallography Open Database", "slab": {"atoms": 20, "thickness_A": 15.5, "surface_cell": {"a": 3.95, "b": 3.95, "gamma": 90.0}}}, "ground_state": {"method": "r²SCAN", "program": "dft", "energy_above_hull_meV_per_atom": 2, "magnetic_order": "antiferromagnetic"}, "notes_on_the_results": {"notes": ["The remaining notes are on the crystal's structure and ground state.", "In its magnetic order, a distortion strains the crystal by up to 1.2% and shifts atoms by up to 0.05 Å, which is averaged out in the structure that is given."]}, "run_times": {"this_property": ["The learned potential PET-OMat, first guess at the structure, which DFT may not use (10 atoms): 12 s on 4 vCPUs (AMD EPYC).", "The learned potential PET-OMat, screening and relaxations of candidate slabs, 3 runs (at most 96 atoms): from 49 s (1 face) to 2.0 min (7 faces) on 16 vCPUs (AMD EPYC), summing to 3.7 min.", "r²SCAN relaxation in a fixed cell, 4 runs (spin-polarised, cell with vacuum): from 37 s (20 atoms, 100 k-points, 6 steps) to 4.6 min (50 atoms, 28 k-points, 7 steps) on 16 vCPUs (AMD EPYC), summing to 14 min.", "r²SCAN single point, 7 runs (spin-polarised): from 17 s (10 atoms, 1,764 k-points) to 4.5 min (50 atoms, 60 k-points, cell with vacuum) on 16 vCPUs (AMD EPYC), summing to 15 min.", "Together these used 8.7 vCPU-hours.", "These runs were for 4 cuts of its faces together."]}}